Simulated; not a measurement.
{"formula": "Al2Sn2S5", "space_group": "Pna2_1", "property": "second-order optical susceptibility", "method": {"name": "r²SCAN perturbation theory to third order, for the electrons at low frequency with the ions held", "program": "The DFT code, with our own scripts for the figures over directions", "known_error": "In our tests on 17 crystals with gaps over 1.5 eV in r²SCAN, a main entry was typically 15% from the one measured with infrared light and at worst 3 times it, in NaNO₂, and small entries were far rougher."}, "notes": ["The response has local fields but no excitons, and keeps r²SCAN's own gap, which is about 2.1 eV on its k-mesh, though a mesh can miss the band edges.", "d is half of χ⁽²⁾, in Voigt's notation with x, y and z along a, b and c. Symmetry, and Kleinman's at low frequency, gives the entries that aren't listed, and all change sign in the inverted crystal.", "A powder's d is Kurtz and Perry's root mean square over orientations, which ignores phase matching. The largest d is a size, without its sign.", "Miller's ratio is the powder's d over the cube of the mean linear susceptibility.", "A direction in square brackets is a lattice vector's.", "Where a cation has a lone pair, as Pb, Bi and Sn can, r²SCAN can greatly overstate the polar distortion, as it did in PbTiO₃ and Sn₂P₂S₆.", "The values leave out spin–orbit coupling.", "The remaining notes are on the crystal's structure and ground state.", "The gap in r²SCAN is typically 20 to 30% too narrow, by our tests."], "structure": {"cell": {"a": 12.573, "b": 6.327, "c": 10.958}, "sites": [["Al", "4a", 0.1815, 0.1502, 0], ["Al", "4a", 0.2321, 0.6463, 0.1668], ["Sn", "4a", 0.0157, 0.4496, 0.5245], ["Sn", "4a", 0.039, 0.0475, 0.298], ["S", "4a", 0.0084, 0.1409, 0.0586], ["S", "4a", 0.0634, 0.6456, 0.2419], ["S", "4a", 0.172, 0.986, 0.8151], ["S", "4a", 0.2133, 0.4847, 0.6381], ["S", "4a", 0.2269, 0.4893, 0.9837]], "relaxed_in": "r²SCAN", "starting_structure": "a guess, made by putting other elements into another crystal's structure, and relaxing or resizing it with learned potentials"}, "values": {"powder_d_pm_per_V": 13.6, "largest_d_with_pump_and_harmonic_polarised_alike_pm_per_V": 22.9, "light_polarised_for_that_d": "along [012]", "d_pm_per_V": {"d33": 22.9, "d32": 11.9, "d31": -0.91}, "refractive_indices_for_light_polarised": {"along a": 2.548, "along b": 2.574, "along c": 2.702}, "miller_ratio_pm_per_V": 0.069}, "ground_state": {"method": "r²SCAN", "program": "dft", "energy_above_hull_meV_per_atom": 0, "magnetic_order": "none"}, "run_times": {"this_property": ["r²SCAN DFPT Raman tensors and χ⁽²⁾ with their ground state (36 atoms, 24 k-points, 72-point k-mesh for the density and further k-points of its own for the field's response): 25 min on 16 vCPUs (Intel Xeon)."]}}